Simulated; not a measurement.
{"film": "amorphous Hf₂Si₂O₅N₂", "gas": "HCl", "bond": "Si–O", "reaction": "Si–O + HCl → Si–Cl + H–O", "method": "Plane-wave PAW DFT in VASP 6.6.1, at Γ, in fixed periodic cells with one molecule and no spin. The learned potential PET-MAD, with D3(BJ), proposed paths from each bond's roomiest sides, chose the bonds that DFT repeats, and chose the optimiser's steps. r²SCAN+rVV10 converged every minimum and saddle on its own forces at 400 eV, and relaxed down both sides of each saddle. Vibrations, and the energies that an outcome or a doubt quotes, are also at those settings. The other energies are single points at those structures, at 600 eV and with harder PAW datasets for most non-metals, in r²SCAN+rVV10, r²SCAN, rev-vdW-DF2 and PBE0-D3(BJ), of which the last three may prefer other structures. The top and the products were also tried as a triplet and with opposed spins, in r²SCAN+rVV10.", "cells": "The film is modelled by 6 periodic cells, with no surface, which were chosen from 12 for a low energy, a wide gap and few dangling bonds. First the learned potential PET-MAD-S 1.6 quenched them from the melt at a median of about 70 K/ps, with springs to keep hot anions from pairing. r²SCAN, in an earlier build of our DFT code, then aged each by keeping whichever of over 100 local disturbances lowered it, and r²SCAN+rVV10 relaxed it to zero stress. This record uses 3 of them, with their atoms relaxed again in VASP.", "atoms_in_a_cell": {"Hf": 20, "N": 20, "O": 50, "Si": 20}, "check_against_measurements": "These reactions missed our check against the literature, which is thin, and covers only H₂O and H₂ at Si–O, Ge–O, Si–Si and Si–N. With zero-point energies, r²SCAN+rVV10's lowest energies of reaction were 0.5 to 1.6 eV under four measured enthalpies, in silica, a sodium silicate and amorphous silicon, with one sign right. That mean error of 1.1 eV, or 530% of their size, misses both our first mark of 35% and the looser 0.3 eV that replaced it. Looking afterwards, we found each measured value between our lowest and typical ones, so these quickly made cells' most strained bonds are probably weaker than those that such measurements see. Only two of three measured orders were right, as H₂ came out harder to free from silicon than from its nitride. Two barriers met their mark of 25% on average, which says little: H₂'s release from silicon was 36% too high, and SiO₂'s typical barrier for H₂O matched a value that a model only extrapolates from the growth of cracks.", "known_errors": "In 14 such reactions of small molecules, all four functionals put the top too low against CCSD(T), by 0.16 to 0.23 eV on average (12 to 18%). So their agreement doesn't bound the error, and a rate may be 10³ to 10⁴ times too high at 25 °C, though tunnelling would raise the true one. Their energies of reaction were 0.03 to 0.05 eV off (4 to 8%). At 26 bonds in films, none of them a sulphide or selenide, our second DFT code agreed in r²SCAN+rVV10 to about 0.01 eV (1 to 2%). So did a 2×2×2 mesh, but for In₂O₃ and silicon's Si–Si, where it was 0.05 to 0.08 eV higher (3 to 13%). The search can miss the molecule's lowest pose near a bond, which leaves a barrier too low. The rest is by the learned potential. In a cell twice as wide, tops moved by 0.05 eV on average (3%) and products by 0.08 eV (13%), mostly down. The choice of random bonds leaves a typical value unsure by about 0.2 eV (11% of a top, and 27% of an energy of reaction), and a lowest value depends on these cells' few most strained bonds. The search is less sure in a film with a metal. In three of six such cases, twice the effort found a top or products 0.3 to 0.4 eV lower (about half the lowest values' mean size). It moved medians by up to 0.4 eV (45% of their mean size) for H₂O, and by up to 1.9 eV (160%) for HBr in Al₂O₃, so a large molecule's typical values in a dense film mean little.", "definitions": "The molecule H–Y splits across one of the film's bonds M–X, to give M–Y and X–H. Here M is Si, X is O, and Y is the molecule's Cl. In a silicate X may have no second Si, so that the reaction there cuts no bridge between two Si. Energies over the free gas include the strain of making room in a cell of fixed volume, which a surface would spare, and which can outweigh the bonds' own energies in a dense film or for a large molecule. The molecule reacts alone, inside the film. A second molecule, a surface, a charge or a radical can lower the barrier greatly. Other reactions, as where H goes to an atom that isn't bonded to M, weren't searched, and may be easier or end lower. These products too may lie lower once they have moved further apart. The top is the path's highest saddle, and the barrier counts from the lowest minimum found before it, which is usually the intact molecule near the bond or bound to M. Its way through the film to that minimum isn't included, and may be the slower step. The potential also proposed other forms of the molecule and of the products near the path's two ends, and the ways between those and the path weren't followed. The energy of reaction is that of the products' lowest form found. Where the film relaxed lower once the gas was taken away, energies count from that. Rates are for one bond, by harmonic transition-state theory, with no tunnelling or back reaction. Only the molecule, M, X and X's own H vibrate, none more softly than 60 cm⁻¹. A prefactor goes with the barrier as given, and so holds the zero-point term. The rate at 1 bar is the rate once there times the chance that a molecule is there, in equilibrium with an ideal gas, and free energies have each gas at 1 bar. The film needn't last at these temperatures.", "search": "The cells have 149 such bonds. The potential searched 24 at random, and 24 more whose tops or products were their cell's lowest in a quicker look at the rest. At the random ones it found products that didn't last at 15, the molecule splitting at another bond first at 3, a saddle at 3, no path at 2 and the molecule falling apart once it was put there at 1. Those counts aren't DFT's.", "summary_eV": {"the lowest top over the free gas": {"r²SCAN+rVV10": 0.52, "r²SCAN": 0.89, "rev-vdW-DF2": 0.64, "PBE0-D3(BJ)": 0.52, "note": "Of the 6 bonds studied, the molecule falls apart with no barrier once it's put there at 1 and splits at another bond first at 2. The lowest start with no barrier lies about 4.2 eV over the free gas, in r²SCAN+rVV10. M and X stay bonded. The path's stretches weren't all joined by saddles' own descents, so it may have a further hump."}, "the barrier at the bond with the lowest top": {"r²SCAN+rVV10": 0.39, "r²SCAN": 0.39, "rev-vdW-DF2": 0.37, "PBE0-D3(BJ)": 0.39, "note": "Of the 6 bonds studied, the molecule falls apart with no barrier once it's put there at 1 and splits at another bond first at 2. M and X stay bonded. The path's stretches weren't all joined by saddles' own descents, so it may have a further hump."}, "the lowest energy of reaction": {"r²SCAN+rVV10": -0.2, "r²SCAN": 0.19, "rev-vdW-DF2": -0.07, "PBE0-D3(BJ)": -0.2, "note": "M and X stay bonded."}, "a typical top over the free gas": {"note": "Of the 3 typical bonds studied, the molecule falls apart with no barrier once it's put there at 1 and splits at another bond first at 1."}, "a typical barrier": {"note": "Of the 3 typical bonds studied, the molecule falls apart with no barrier once it's put there at 1 and splits at another bond first at 1."}, "a typical energy of reaction": {"r²SCAN+rVV10": 2.08, "r²SCAN": 2.47, "rev-vdW-DF2": 2.11, "PBE0-D3(BJ)": 1.99, "note": "It's over 3 bonds. The potential found a path of this reaction's own at only 4 of 24 random bonds. M and X stay bonded at 1 of them."}}, "methods_agree_on": {"the sign of the lowest energy of reaction": false, "the sign of a typical energy of reaction": true, "the order of the bonds' tops": true, "the order of their energies of reaction": true}, "bonds": [{"cell": 1, "atoms_M_and_X": [92, 88], "chosen_for": "being typical", "outcome": "Once put beside the bond, the molecule falls apart with no barrier. It was let go from a structure that the potential had relaxed with the molecule held together, which is no minimum, and which r²SCAN+rVV10 at 400 eV puts about 4.2 eV over the free gas. M and X stay bonded in the products.", "over_the_free_gas_and_the_bare_film_eV": {"products": {"r²SCAN+rVV10": 2.56, "r²SCAN": 2.95, "rev-vdW-DF2": 2.63, "PBE0-D3(BJ)": 2.39}}, "r²SCAN+rVV10": {"zero-point_energies_to_add_eV": {"products": 0.14}, "bare_film": {"M's_neighbours_Å": "O 1.59, O 1.62, O 1.65, O 1.66", "X's_neighbours_Å": "Si 1.62, Hf 2.13, Hf 2.29", "angles_at_X_from_M_degrees": [125, 126], "distances_Å": {"M–X": 1.62}, "Bader_charges": {"M": 3.24, "X": -1.53}, "gap_at_Γ_eV": {"r²SCAN+rVV10": 3.65, "PBE0-D3(BJ)": 5.32}}, "products": {"distances_Å": {"M–X": 1.67, "M–Y": 2.38, "Y–H": 2.97, "X–H": 0.99}, "Bader_charges": {"M": 3.21, "X": -1.5, "Y": -0.7, "H": 0.64}, "Y's_neighbours_Å": "Si 2.38, Hf 2.41", "other_bonds_changed": {"made": {"Hf–O": 3, "Hf–Cl(Y)": 1}, "parted": {"Hf–O": 1}}, "gap_at_Γ_eV": {"r²SCAN+rVV10": 3.73, "PBE0-D3(BJ)": 5.42}}, "atoms_about_M_in_the_products_Å": "Si(M) 0.00 0.00 0.00; O 1.05 0.23 1.24; O 0.15 -0.82 -1.41; O(X) -1.51 0.25 0.65; O -0.05 1.46 -0.82; Cl(Y) 0.11 -2.13 1.05; H(H) -2.27 -0.39 0.66; Hf -0.72 0.79 -2.77; Si 0.98 1.21 2.54; Hf -1.59 2.63 0.10; O -0.13 2.35 1.98; N 1.92 -2.57 -1.24; Hf 0.02 -3.53 -0.91; N -1.48 -1.20 3.29; Hf -2.70 0.47 2.98; N -3.43 2.00 1.26; N -3.89 -0.63 1.50; Si -1.61 -2.91 3.14; Si -4.46 0.76 0.70; Si -3.98 -2.30 1.32; O -0.24 -3.92 3.01; O -0.71 -4.92 0.80", "rates": {"25 °C": {"free_energy_of_reaction_eV": 3.15}, "400 °C": {"free_energy_of_reaction_eV": 3.75}, "900 °C": {"free_energy_of_reaction_eV": 4.52}}}}, {"cell": 2, "atoms_M_and_X": [100, 41], "chosen_for": "being typical", "outcome": "The path has 2 saddles. With the rest of the film held, the reacting atoms have no unstable vibration at the top, so their softest stands in for it, and any rate is rougher.", "over_the_free_gas_and_the_bare_film_eV": {"before the top": {"r²SCAN+rVV10": 1.47, "r²SCAN": 1.84, "rev-vdW-DF2": 1.54, "PBE0-D3(BJ)": 1.42}, "top": {"r²SCAN+rVV10": 1.63, "r²SCAN": 2.02, "rev-vdW-DF2": 1.69, "PBE0-D3(BJ)": 1.57}, "products": {"r²SCAN+rVV10": 0.81, "r²SCAN": 1.19, "rev-vdW-DF2": 0.94, "PBE0-D3(BJ)": 0.74}}, "barrier_eV": {"r²SCAN+rVV10": 0.17, "r²SCAN": 0.18, "rev-vdW-DF2": 0.14, "PBE0-D3(BJ)": 0.15}, "r²SCAN+rVV10": {"zero-point_energies_to_add_eV": {"before the top": 0.08, "top": 0.12, "products": 0.16}, "each_step's_start,_saddle_and_end_over_the_path's_start,_at_the_search's_settings,_eV": [[0.0, 0.11, 0.05], [0.04, 0.19, -0.63]], "bare_film": {"M's_neighbours_Å": "O 1.67, O 1.68, N 1.70, N 1.70", "X's_neighbours_Å": "Si 1.66, Si 1.67", "angles_at_X_from_M_degrees": [129], "distances_Å": {"M–X": 1.67}, "Bader_charges": {"M": 3.15, "X": -1.65}, "gap_at_Γ_eV": {"r²SCAN+rVV10": 3.14, "PBE0-D3(BJ)": 4.85}}, "before the top": {"distances_Å": {"M–X": 1.73, "M–Y": 3.02, "Y–H": 1.3, "X–H": 1.87}, "Bader_charges": {"M": 3.14, "X": -1.63, "Y": -0.34, "H": 0.3}, "Y's_neighbours_Å": "H 1.30", "other_bonds_changed": {"made": {"Hf–O": 1}, "parted": {"Hf–O": 1}}, "gap_at_Γ_eV": {"r²SCAN+rVV10": 3.11, "PBE0-D3(BJ)": 4.82}}, "top": {"distances_Å": {"M–X": 1.96, "M–Y": 2.58, "Y–H": 2.08, "X–H": 0.99}, "Bader_charges": {"M": 3.07, "X": -1.54, "Y": -0.73, "H": 0.65}, "other_bonds_changed": {"made": {"Hf–O": 1, "Hf–O(X)": 1, "Hf–Cl(Y)": 1}, "parted": {"Hf–O": 1}}, "gap_at_Γ_eV": {"r²SCAN+rVV10": 3.06, "PBE0-D3(BJ)": 4.76}}, "products": {"distances_Å": {"M–X": 3.17, "M–Y": 2.11, "Y–H": 2.07, "X–H": 0.98}, "Bader_charges": {"M": 3.06, "X": -1.48, "Y": -0.76, "H": 0.64}, "Y's_neighbours_Å": "Si 2.11, Hf 3.04", "other_bonds_changed": {"made": {"Hf–O": 1, "Hf–O(X)": 1}}, "gap_at_Γ_eV": {"r²SCAN+rVV10": 3.09, "PBE0-D3(BJ)": 4.77}}, "atoms_about_M_at_the_top_Å": "Si(M) 0.00 0.00 0.00; O 0.27 1.04 1.28; N 1.10 -1.19 0.42; N -1.61 -0.50 0.13; O(X) -0.45 0.20 -1.90; H(H) 0.44 0.27 -2.33; Cl(Y) 2.12 0.81 -1.23; Si -1.98 -1.11 1.65; Hf 1.46 -0.59 2.37; O -0.68 -1.14 2.67; O -0.44 2.68 -1.43; Si -1.32 1.70 -2.31; Hf -2.61 -1.08 -1.71; N -2.84 1.42 -1.65; O 1.29 0.92 -4.03; Hf 2.49 -0.81 -3.69; N -1.39 1.73 -3.99; O 4.15 0.20 -3.14; O 3.13 2.70 -3.23", "rates": {"25 °C": {"log10_prefactor_per_s": 11.9, "log10_rate_once_there_per_s": 9.0, "log10_rate_at_1_bar_per_s": -24.7, "its_range_over_the_methods": [-31.2, -23.6], "free_energy_of_reaction_eV": 1.42}, "400 °C": {"log10_prefactor_per_s": 12.3, "log10_rate_once_there_per_s": 11.0, "log10_rate_at_1_bar_per_s": -8.3, "its_range_over_the_methods": [-11.1, -7.8], "free_energy_of_reaction_eV": 2.03}, "900 °C": {"log10_prefactor_per_s": 12.4, "log10_rate_once_there_per_s": 11.7, "log10_rate_at_1_bar_per_s": -2.6, "its_range_over_the_methods": [-4.2, -2.3], "free_energy_of_reaction_eV": 2.82}}}}, {"cell": 2, "atoms_M_and_X": [107, 81], "chosen_for": "a low top", "outcome": "By DFT, the molecule splits at another bond first, so only these products are given, as DFT relaxed them from the potential's. M and X stay bonded in the products.", "over_the_free_gas_and_the_bare_film_eV": {"products": {"r²SCAN+rVV10": 0.48, "r²SCAN": 0.85, "rev-vdW-DF2": 0.53, "PBE0-D3(BJ)": 0.42}}, "r²SCAN+rVV10": {"zero-point_energies_to_add_eV": {"products": 0.15}, "bare_film": {"M's_neighbours_Å": "O 1.58, O 1.60, O 1.61, O 1.71", "X's_neighbours_Å": "Si 1.58, Hf 2.05", "angles_at_X_from_M_degrees": [139], "distances_Å": {"M–X": 1.58}, "Bader_charges": {"M": 3.24, "X": -1.5}, "gap_at_Γ_eV": {"r²SCAN+rVV10": 3.14, "PBE0-D3(BJ)": 4.85}}, "products": {"distances_Å": {"M–X": 1.78, "M–Y": 2.23, "Y–H": 2.76, "X–H": 0.97}, "Bader_charges": {"M": 3.2, "X": -1.41, "Y": -0.76, "H": 0.62}, "Y's_neighbours_Å": "Si 2.23, Hf 2.74", "other_bonds_changed": {"made": {"Hf–Cl(Y)": 1}}, "gap_at_Γ_eV": {"r²SCAN+rVV10": 3.29, "PBE0-D3(BJ)": 4.99}}, "atoms_about_M_in_the_products_Å": "Si(M) 0.00 0.00 0.00; O -0.77 1.31 0.54; O -1.40 -0.90 -0.19; O 0.33 -0.22 -1.67; O(X) 1.58 0.68 0.45; Cl(Y) 0.86 -1.78 1.03; H(H) 2.31 0.30 -0.07; O 0.51 1.27 2.94; Hf 2.07 0.01 2.72; O 2.59 -1.33 -1.81; O -1.01 -3.53 -0.17; O 3.55 -0.97 1.71; Si -0.69 -3.86 1.50; O -0.58 -3.07 3.02; N 0.78 -4.68 1.74", "rates": {"25 °C": {"free_energy_of_reaction_eV": 1.08}, "400 °C": {"free_energy_of_reaction_eV": 1.67}, "900 °C": {"free_energy_of_reaction_eV": 2.44}}}}, {"cell": 3, "atoms_M_and_X": [91, 86], "chosen_for": "a low top", "outcome": "The path has one saddle. The barrier counts from another minimum of the molecule's, which lies 0.12 eV under the path's start. The molecule rests on another atom than M, and the barrier includes its move from there, where it may split more easily. The products' lowest form is 0.49 eV under the path's own end. M and X stay bonded in the products.", "over_the_free_gas_and_the_bare_film_eV": {"before the top": {"r²SCAN+rVV10": 0.13, "r²SCAN": 0.5, "rev-vdW-DF2": 0.28, "PBE0-D3(BJ)": 0.14}, "top": {"r²SCAN+rVV10": 0.91, "r²SCAN": 1.29, "rev-vdW-DF2": 0.97, "PBE0-D3(BJ)": 0.92}, "products": {"r²SCAN+rVV10": 0.27, "r²SCAN": 0.65, "rev-vdW-DF2": 0.35, "PBE0-D3(BJ)": 0.22}}, "barrier_eV": {"r²SCAN+rVV10": 0.78, "r²SCAN": 0.79, "rev-vdW-DF2": 0.69, "PBE0-D3(BJ)": 0.78}, "r²SCAN+rVV10": {"zero-point_energies_to_add_eV": {"before the top": 0.07, "top": 0.0, "products": 0.11}, "top's_imaginary_wavenumber_with_the_rest_of_the_film_held_per_cm": 413, "bare_film": {"M's_neighbours_Å": "O 1.61, O 1.61, O 1.64, N 1.70", "X's_neighbours_Å": "Si 1.61, Si 1.62", "angles_at_X_from_M_degrees": [176], "distances_Å": {"M–X": 1.61}, "Bader_charges": {"M": 3.22, "X": -1.64}, "gap_at_Γ_eV": {"r²SCAN+rVV10": 3.23, "PBE0-D3(BJ)": 4.96}}, "before the top": {"distances_Å": {"M–X": 1.61, "M–Y": 3.83, "Y–H": 1.3, "X–H": 4.99}, "Bader_charges": {"M": 3.22, "X": -1.64, "Y": -0.36, "H": 0.37}, "Y's_neighbours_Å": "H 1.30, Hf 3.15", "gap_at_Γ_eV": {"r²SCAN+rVV10": 3.24, "PBE0-D3(BJ)": 4.98}}, "top": {"distances_Å": {"M–X": 1.74, "M–Y": 2.58, "Y–H": 1.61, "X–H": 1.18}, "Bader_charges": {"M": 3.18, "X": -1.55, "Y": -0.63, "H": 0.56}, "gap_at_Γ_eV": {"r²SCAN+rVV10": 3.25, "PBE0-D3(BJ)": 4.98}}, "products": {"distances_Å": {"M–X": 1.88, "M–Y": 2.13, "Y–H": 3.8, "X–H": 1.06}, "Bader_charges": {"M": 3.15, "X": -1.54, "Y": -0.76, "H": 0.66}, "Y's_neighbours_Å": "Si 2.13", "gap_at_Γ_eV": {"r²SCAN+rVV10": 3.27, "PBE0-D3(BJ)": 5.0}}, "atoms_about_M_at_the_top_Å": "Si(M) 0.00 0.00 0.00; O -1.35 -0.20 -0.90; O 1.10 -0.18 -1.20; N 0.69 -1.15 1.05; O(X) 0.37 1.58 0.62; H(H) -0.48 1.41 1.42; Cl(Y) -1.65 0.43 1.93; Hf 2.63 -1.14 -0.10; Si 1.08 3.10 0.99; O 0.66 2.61 -2.14; O -3.13 1.66 -0.25; O 0.02 3.41 2.20; O 0.72 4.21 -0.14; N 2.83 3.16 1.07; O -1.29 1.08 4.59", "rates": {"25 °C": {"log10_prefactor_per_s": 13.4, "log10_rate_once_there_per_s": 0.3, "log10_rate_at_1_bar_per_s": -10.3, "its_range_over_the_methods": [-16.6, -10.3], "free_energy_of_reaction_eV": 0.84}, "400 °C": {"log10_prefactor_per_s": 12.8, "log10_rate_once_there_per_s": 7.0, "log10_rate_at_1_bar_per_s": -1.7, "its_range_over_the_methods": [-4.6, -1.7], "free_energy_of_reaction_eV": 1.45}, "900 °C": {"log10_prefactor_per_s": 12.7, "log10_rate_once_there_per_s": 9.3, "log10_rate_at_1_bar_per_s": 1.3, "its_range_over_the_methods": [-0.3, 1.3], "free_energy_of_reaction_eV": 2.24}}}, "doubts": ["Some of these results are doubtful; see the notes after them."], "notes_on_the_results": {"doubts": ["The path's own end is only 0.14 eV under its top, so the way on to the products' lowest form may pass higher."]}}, {"cell": 3, "atoms_M_and_X": [97, 83], "chosen_for": "a low top and low products", "outcome": "The path has one saddle. The molecule rests on another atom than M, and the barrier includes its move from there, where it may split more easily. The products' lowest form is 0.36 eV under the path's own end. M and X stay bonded in the products.", "over_the_free_gas_and_the_bare_film_eV": {"before the top": {"r²SCAN+rVV10": 0.13, "r²SCAN": 0.5, "rev-vdW-DF2": 0.28, "PBE0-D3(BJ)": 0.14}, "top": {"r²SCAN+rVV10": 0.52, "r²SCAN": 0.89, "rev-vdW-DF2": 0.64, "PBE0-D3(BJ)": 0.52}, "products": {"r²SCAN+rVV10": -0.2, "r²SCAN": 0.19, "rev-vdW-DF2": -0.07, "PBE0-D3(BJ)": -0.2}}, "barrier_eV": {"r²SCAN+rVV10": 0.39, "r²SCAN": 0.39, "rev-vdW-DF2": 0.37, "PBE0-D3(BJ)": 0.39}, "r²SCAN+rVV10": {"zero-point_energies_to_add_eV": {"before the top": 0.07, "top": 0.02, "products": 0.16}, "top's_imaginary_wavenumber_with_the_rest_of_the_film_held_per_cm": 41, "bare_film": {"M's_neighbours_Å": "O 1.60, O 1.64, O 1.69, N 1.69", "X's_neighbours_Å": "Si 1.60, Hf 2.00", "angles_at_X_from_M_degrees": [137], "distances_Å": {"M–X": 1.6}, "Bader_charges": {"M": 3.18, "X": -1.48}, "gap_at_Γ_eV": {"r²SCAN+rVV10": 3.23, "PBE0-D3(BJ)": 4.96}}, "before the top": {"distances_Å": {"M–X": 1.6, "M–Y": 3.12, "Y–H": 1.3, "X–H": 2.79}, "Bader_charges": {"M": 3.18, "X": -1.48, "Y": -0.36, "H": 0.37}, "Y's_neighbours_Å": "H 1.30, Hf 3.15", "gap_at_Γ_eV": {"r²SCAN+rVV10": 3.24, "PBE0-D3(BJ)": 4.98}}, "top": {"distances_Å": {"M–X": 1.65, "M–Y": 3.14, "Y–H": 1.57, "X–H": 1.19}, "Bader_charges": {"M": 3.18, "X": -1.47, "Y": -0.64, "H": 0.55}, "gap_at_Γ_eV": {"r²SCAN+rVV10": 3.24, "PBE0-D3(BJ)": 4.97}}, "products": {"distances_Å": {"M–X": 1.77, "M–Y": 2.24, "Y–H": 3.57, "X–H": 0.98}, "Bader_charges": {"M": 3.15, "X": -1.42, "Y": -0.73, "H": 0.66}, "Y's_neighbours_Å": "Si 2.24, Hf 2.81, Hf 2.90", "other_bonds_changed": {"made": {"Hf–Cl(Y)": 2}}, "gap_at_Γ_eV": {"r²SCAN+rVV10": 3.23, "PBE0-D3(BJ)": 4.95}}, "atoms_about_M_at_the_top_Å": "Si(M) 0.00 0.00 0.00; O 0.98 1.24 -0.39; O -0.89 0.69 1.21; O(X) -0.98 -0.71 -1.13; N 1.04 -1.05 0.76; H(H) -0.57 -0.20 -2.12; Hf 2.82 0.23 0.47; Hf 0.41 -0.41 2.88; Si -1.62 2.22 1.06; Cl(Y) 0.35 0.67 -3.04; Hf -1.58 -2.75 -1.42; O -0.45 -2.73 -3.18; Si 2.25 0.27 -4.95; O -0.99 1.85 -5.30; O 0.87 0.02 -5.82", "rates": {"25 °C": {"log10_prefactor_per_s": 13.0, "log10_rate_once_there_per_s": 6.4, "log10_rate_at_1_bar_per_s": -4.1, "its_range_over_the_methods": [-10.4, -4.1], "free_energy_of_reaction_eV": 0.39}, "400 °C": {"log10_prefactor_per_s": 12.5, "log10_rate_once_there_per_s": 9.5, "log10_rate_at_1_bar_per_s": 0.8, "its_range_over_the_methods": [-2.0, 0.8], "free_energy_of_reaction_eV": 0.98}, "900 °C": {"log10_prefactor_per_s": 12.3, "log10_rate_once_there_per_s": 10.6, "log10_rate_at_1_bar_per_s": 2.7, "its_range_over_the_methods": [1.1, 2.7], "free_energy_of_reaction_eV": 1.74}}}, "doubts": ["Some of these results are doubtful; see the notes after them."], "notes_on_the_results": {"doubts": ["The path's stretches weren't all joined by saddles' own descents, so it may have a further hump."]}}, {"cell": 3, "atoms_M_and_X": [98, 51], "chosen_for": "being typical", "outcome": "By DFT, the molecule splits at another bond first, so only these products are given, as DFT relaxed them from the potential's.", "over_the_free_gas_and_the_bare_film_eV": {"products": {"r²SCAN+rVV10": 2.88, "r²SCAN": 3.27, "rev-vdW-DF2": 2.75, "PBE0-D3(BJ)": 2.85}}, "r²SCAN+rVV10": {"zero-point_energies_to_add_eV": {"products": 0.15}, "bare_film": {"M's_neighbours_Å": "O 1.61, O 1.62, N 1.68, O 1.70", "X's_neighbours_Å": "Si 1.64, Si 1.70, Hf 2.66", "angles_at_X_from_M_degrees": [121, 127], "distances_Å": {"M–X": 1.7}, "Bader_charges": {"M": 3.2, "X": -1.63}, "gap_at_Γ_eV": {"r²SCAN+rVV10": 3.23, "PBE0-D3(BJ)": 4.96}}, "products": {"distances_Å": {"M–X": 3.31, "M–Y": 2.16, "Y–H": 2.79, "X–H": 0.99}, "Bader_charges": {"M": 3.12, "X": -1.49, "Y": -0.76, "H": 0.65}, "Y's_neighbours_Å": "Si 2.16, Hf 2.67, Hf 3.04", "other_bonds_changed": {"made": {"Hf–Cl(Y)": 1}}, "gap_at_Γ_eV": {"r²SCAN+rVV10": 3.22, "PBE0-D3(BJ)": 4.92}}, "atoms_about_M_in_the_products_Å": "Si(M) 0.00 0.00 0.00; O -0.62 -0.69 -1.30; O -1.15 0.28 1.09; N 1.48 -0.55 0.52; Cl(Y) 0.34 2.14 -0.02; Si 1.81 -0.24 2.16; Si -2.67 0.89 0.94; O 1.66 0.36 -2.61; O(X) -0.52 2.22 -2.39; O 3.07 1.59 -0.18; Si 0.90 1.82 -3.08; H(H) -0.56 3.21 -2.43; O -2.14 0.64 -3.53; Hf 2.45 3.61 -0.72; N 1.37 4.31 1.00; N 2.07 3.05 -2.83; O 0.33 1.47 -4.57; Si -1.31 1.31 -4.79; O -0.13 4.71 -2.93; Hf -1.50 5.90 -2.15", "rates": {"25 °C": {"free_energy_of_reaction_eV": 3.48}, "400 °C": {"free_energy_of_reaction_eV": 4.09}, "900 °C": {"free_energy_of_reaction_eV": 4.87}}}}], "run_times": ["r²SCAN+rVV10 relaxation of the film alone, in VASP, 3 runs (110 atoms): 228 to 423 s each on 16 vCPUs (AMD EPYC, Intel Xeon).", "a search for the reaction's paths with the learned potential PET-MAD and D3(BJ), 3 runs (112 atoms): 10,792 to 11,318 s each on 8 vCPUs (AMD EPYC).", "r²SCAN+rVV10 search for the saddle and its two sides, in VASP, with the learned potential PET-MAD choosing the steps, 6 runs (112 atoms): 1,176 to 6,046 s each on 16 vCPUs (AMD EPYC, Intel Xeon).", "r²SCAN+rVV10 relaxation of the products, in VASP, with the learned potential PET-MAD choosing the steps, 6 runs (112 atoms): 241 to 572 s each on 16 vCPUs (AMD EPYC, Intel Xeon).", "single points in r²SCAN+rVV10, then rev-vdW-DF2, then r²SCAN, then PBE0-D3(BJ), in VASP, 16 runs (2 to 112 atoms): 176 to 3,950 s each on 16 vCPUs (AMD EPYC, Intel Xeon).", "r²SCAN+rVV10 vibrations of the reacting atoms, by finite differences, in VASP, 18 runs (110 to 112 atoms): 705 to 3,278 s each on 16 vCPUs (AMD EPYC, Intel Xeon).", "r²SCAN+rVV10 single points with no spin, opposed spins and as a triplet, in VASP, 9 runs (112 atoms): 983 to 3,182 s each on 16 vCPUs (AMD EPYC, Intel Xeon).", "r²SCAN+rVV10 relaxation of the film once the gas is taken out, in VASP, with the learned potential PET-MAD choosing the steps, 6 runs (110 atoms): 408 to 2,018 s each on 16 vCPUs (AMD EPYC, Intel Xeon).", "r²SCAN+rVV10 relaxation and vibrations of the free gas, in VASP (2 atoms): 303 s on 16 vCPUs (Intel Xeon)."]}